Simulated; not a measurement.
{"formula": "C14H26MnO20S2", "space_group": "P-1", "property": "Bader charges", "method": {"name": "r²SCAN+U+rVV10 (U = 1.7 eV on Mn), with Bader's analysis of the density", "program": "our DFT code", "known_error": "In our tests on over 100 crystals, our DFT code's and VASP's mean charges of an element differed by 0.01 e in the median, and by about 0.3 e at most, in perchlorates, where our DFT code's match a calculation with all the electrons."}, "notes": ["Sites are numbered by element in the order of the structure's list, and are given only where an element's atoms differ by 0.05 e or more.", "A Bader charge is not an oxidation state: in a salt it's usually smaller, and in an alloy it also counts how the atoms share the space.", "Our own script averages the atoms' charges, and gives any maximum of the density on a bond between two like atoms of a non-metal or metalloid to those atoms.", "The remaining notes are on the crystal's structure and ground state.", "In our tests on oxides of divalent Mn or Ni, the gap in r²SCAN with a U was mostly too narrow, by up to 1.8 eV.", "r²SCAN+U+rVV10 can choose the wrong magnetic order, or give one to a crystal that really has none."], "caution": "The crystal's structure or ground state is in some doubt; see the notes after the results.", "values": {"mean_charges_e": {"Mn": 1.63, "H": 0.52, "C": 0.3, "O": -1.3, "S": 3.37}, "charges_of_unlike_sites_e": {"H1": 0.66, "H2": 0.64, "H3": 0.09, "H4": 0.65, "H5": 0.11, "H6": 0.65, "H7": 0.63, "H8": 0.64, "H9": 0.65, "H10": 0.1, "H11": 0.63, "H12": 0.64, "H13": 0.63, "C1": 0.01, "C2": 0.01, "C3": 0.63, "C4": 1.63, "C5": -0.18, "C6": -0.01, "C7": 0.0, "O1": -1.4, "O2": -1.4, "O3": -1.29, "O4": -1.28, "O5": -1.23, "O6": -1.19, "O7": -1.29, "O8": -1.41, "O9": -1.24, "O10": -1.25}, "mean_basin_volumes_Å3": {"Mn": 10.2, "H": 2.8, "C": 9.2, "O": 17.8, "S": 5.3}}, "structure": {"cell": {"a": 6.901, "b": 6.966, "c": 13.748, "alpha": 92.46, "beta": 90.05, "gamma": 118.7}, "sites": [["Mn", "1a", 0, 0, 0], ["H", "2i", 0.0919, 0.7295, 0.3486], ["H", "2i", 0.1141, 0.1427, 0.8135], ["H", "2i", 0.0917, 0.2101, 0.3864], ["H", "2i", 0.1301, 0.9234, 0.82], ["H", "2i", 0.14, 0.6594, 0.5805], ["H", "2i", 0.2108, 0.4566, 0.0737], ["H", "2i", 0.1988, 0.4399, 0.9614], ["H", "2i", 0.2972, 0.1703, 0.6163], ["H", "2i", 0.3122, 0.8959, 0.0875], ["H", "2i", 0.336, 0.3237, 0.2447], ["H", "2i", 0.3639, 0.722, 0.2087], ["H", "2i", 0.424, 0.151, 0.0872], ["H", "2i", 0.4608, 0.2226, 0.8692], ["C", "2i", 0.2603, 0.2405, 0.3929], ["C", "2i", 0.3074, 0.6875, 0.5885], ["C", "2i", 0.3394, 0.219, 0.4834], ["C", "2i", 0.3536, 0.7585, 0.4128], ["C", "2i", 0.386, 0.6622, 0.6768], ["C", "2i", 0.397, 0.3019, 0.3138], ["C", "2i", 0.4415, 0.7448, 0.5076], ["O", "2i", 0.0593, 0.3253, 0.7526], ["O", "2i", 0.0623, 0.673, 0.7672], ["O", "2i", 0.1417, 0.3514, 0.0182], ["O", "2i", 0.1599, 0.0608, 0.8558], ["O", "2i", 0.1507, 0.7268, 0.4146], ["O", "2i", 0.207, 0.166, 0.5593], ["O", "2i", 0.294, 0.0177, 0.0636], ["O", "2i", 0.3282, 0.6102, 0.8625], ["O", "2i", 0.379, 0.7107, 0.1384], ["O", "2i", 0.4618, 0.795, 0.3374], ["S", "2i", 0.1982, 0.5651, 0.7721]], "relaxed_in": "r²SCAN+U+rVV10 (U = 1.7 eV on Mn)", "starting_structure": "a measured one from the Crystallography Open Database"}, "ground_state": {"method": "r²SCAN+U+rVV10", "program": "our DFT code", "energy_above_hull_meV_per_atom": 102, "magnetic_order": "ferromagnetic", "kind_of_order_is_decided_in_this_method": false}, "notes_on_the_results": {"notes": ["The remaining notes are on the crystal's structure and ground state.", "Its volume ends 5% smaller than in the measured structure from which it began. The calculation leaves out thermal and zero-point expansion.", "The magnetic order is undecided, since the lowest states are too close to rank with confidence."]}, "run_times": {"this_property": ["Our DFT code, r²SCAN+U+rVV10 single point with Bader charges (63 atoms, 96 k-points, spin-polarised): 1.7 min on 16 vCPUs (AMD EPYC)."]}}